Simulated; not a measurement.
{"formula": "Na2CaCeSe4", "space_group": "P2/m", "property": "band gap", "method": {"name": "HSE06, without phonons or spin–orbit coupling, but for the values that name the coupling", "program": "dft", "known_error": "In our three tests on gaps that end in an empty f level, HSE06 without spin–orbit coupling lay 0 to 1.1 eV above the measured optical gap."}, "notes": ["HSE06's band edges were sought on its k-mesh, at points where the ground state's bands lie at or near their edges, and where its own levels pointed to a narrower gap. So a place that symmetry doesn't fix is usually taken from those bands, and is only rough.", "The change that spin–orbit coupling makes to the gap is from HSE06 made self-consistent with it.", "Coordinates of k are in the reciprocal axes of the conventional cell.", "The remaining notes are on the crystal's structure and ground state.", "r²SCAN leaves the 4f electron of trivalent Ce at the Fermi level, which can make an insulator a metal. A partly filled 4f shell has several states in r²SCAN, and a calculation can end in one that is up to 0.1 eV per atom above the lowest."], "caution": "The crystal's structure or ground state is in some doubt; see the notes after the results.", "values": {"band_gap_eV": 1.74, "gap_type": "indirect", "valence_top_at": "near k = (0.28, 0.03, −0.17)", "conduction_bottom_at": "zone-boundary point k = (0.5, 0.5, 0)", "least_direct_gap_eV": 2.02, "least_direct_gap_at": "zone-boundary point k = (0.5, 0, −0.5)", "band_gap_with_spin_orbit_eV": 1.61, "valence_top_with_spin_orbit_at": "Γ", "least_direct_gap_with_spin_orbit_eV": 1.86}, "structure": {"cell": {"a": 7.215, "b": 4.22, "c": 7.218, "beta": 109.27}, "sites": [["Na", "1a", 0, 0, 0], ["Na", "1e", 0.5, 0.5, 0], ["Ca", "1f", 0, 0.5, 0.5], ["Ce", "1g", 0.5, 0, 0.5], ["Se", "2m", 0.2555, 0, 0.7338], ["Se", "2n", 0.2627, 0.5, 0.2651]], "relaxed_in": "r²SCAN+rVV10", "starting_structure": "a calculated one from the Alexandria database"}, "ground_state": {"method": "r²SCAN+rVV10", "program": "dft", "energy_above_hull_meV_per_atom": 11, "band_gap_eV": 0.98, "magnetic_order": "none"}, "notes_on_the_results": {"notes": ["The remaining notes are on the crystal's structure and ground state.", "Its Ce comes out tetravalent, with no moment, which is doubtful in a compound without N, O, F or Cl: in our tests Ce was trivalent in all 30 such compounds that had a gap and a measured structure, though most of their formulas ask for that. So the real crystal, if it exists, may have moments on Ce, and then a narrower gap or none, whatever the method's usual error."]}, "run_times": {"this_property": ["HSE06 single point with band energies, 2 runs (8 atoms): 83 s (45 k-points, bands at 10 k-points) and 2.1 min (80 k-points, bands at 7 k-points) on 16 vCPUs (Intel Xeon).", "r²SCAN+SOC single point with band energies (8 atoms, 32 k-points, with a search for the band edges over many further k-points): 7 s on 16 vCPUs (Intel Xeon).", "HSE06+SOC single point with band energies (8 atoms, 45 k-points, bands at 5 k-points): 7.0 min on 16 vCPUs (Intel Xeon).", "r²SCAN single point, 2 runs (8 atoms): 12 s (48 k-points) and 22 s (200 k-points) on 4 vCPUs (Intel Xeon).", "r²SCAN single point with band energies, 3 runs (8 atoms, 48 k-points): from 15 s (bands at 22 k-points) to 34 s (bands at 115 k-points) on 4 vCPUs (Intel Xeon), summing to 69 s.", "Together these used 2.9 vCPU-hours."]}}